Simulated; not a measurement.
{"formula": "SbB2O4F", "space_group": "P3_2", "property": "Seebeck coefficient against doping and temperature", "of": {"carriers": "electrons"}, "method": {"name": "Boltzmann equation at a constant relaxation time, on HSE06's bands with spin–orbit coupling, as our own script fitted them to its levels and r²SCAN's", "program": "The DFT code and BoltzTraP2 26.3.1", "known_error": "In our only tests with gaps over 1 eV in r²SCAN, on three oxides and TiCoSb, whose gaps reach 2.2 eV, it fell short of all 14 measured coefficients, typically by a third."}, "notes": ["BoltzTraP2 interpolated the bands from 138 k-points that symmetry leaves distinct, and misses further points near the edges by about 1 meV.", "Each mass is that of one parabolic band with as many electrons and the same conductivity or Seebeck coefficient.", "The values without an axis are for grains of all orientations side by side.", "While one sign of carrier conducts, the coefficient depends on how the relaxation time changes with energy, and not on its length. The second set of values has scattering in proportion to the density of states, which in doped crystals missed measurements by more, nearly always falling short, and sometimes had the wrong sign.", "The highest power factor is sought among the dopings of 10¹⁷ to 10²¹ per cm³ that give the coefficient the carriers' own sign, and leave the Fermi level within 0.5 eV of the gap.", "Doping only moves the Fermi level in the static crystal's bands, which is crude at 10²¹ per cm³. Phonon drag and polarons are left out, and whether the crystal can be so doped or so heated isn't calculated.", "The remaining notes are on the crystal's structure and ground state.", "The gap in r²SCAN is typically 20 to 30% too narrow, by our tests.", "With spin–orbit coupling a gap in r²SCAN is usually too narrow, so it needn't be nearer the real one than the gap without."], "values": {"net_doping_per_cm3": [1e+18, 1e+19, 1e+20, 1e+21], "seebeck_coefficient_microvolt_per_K": {"300 K": [-666, -468, -273, -99], "600 K": [-741, -543, -345, -151], "900 K": [-778, -580, -382, -185]}, "seebeck_coefficient_with_scattering_by_density_of_states_microvolt_per_K": {"300 K": [-601, -404, -210, -42], "600 K": [-701, -503, -306, -125], "900 K": [-762, -564, -367, -181]}, "seebeck_coefficient_by_axis_microvolt_per_K": {"a": {"300 K": [-662, -464, -268, -95], "600 K": [-735, -536, -338, -143], "900 K": [-764, -566, -367, -167]}, "c": {"300 K": [-674, -476, -281, -104], "600 K": [-751, -553, -355, -163], "900 K": [-797, -598, -400, -207]}}, "conductivity_over_relaxation_time_1e18_per_ohm_m_s": {"300 K": [0.0097, 0.097, 0.93, 6.6], "600 K": [0.0055, 0.055, 0.54, 4.4], "900 K": [0.0039, 0.039, 0.39, 3.4]}, "conductivity_over_relaxation_time_by_axis_1e18_per_ohm_m_s": {"a": {"300 K": [0.009, 0.09, 0.86, 5.9], "600 K": [0.0049, 0.049, 0.48, 3.9], "900 K": [0.0033, 0.033, 0.33, 2.8]}, "c": {"300 K": [0.011, 0.11, 1.1, 8.1], "600 K": [0.0067, 0.067, 0.66, 5.6], "900 K": [0.0051, 0.051, 0.51, 4.6]}}, "fermi_level_above_the_conduction_band_bottom_eV": {"300 K": [-0.14, -0.08, -0.02, 0.06], "600 K": [-0.35, -0.23, -0.11, 0.02], "900 K": [-0.58, -0.4, -0.22, -0.02]}, "conductivity_mass_in_electron_masses": {"300 K": [2.9, 2.9, 3.0, 4.3], "600 K": [5.1, 5.1, 5.2, 6.4], "900 K": [7.2, 7.2, 7.3, 8.3]}, "seebeck_mass_in_electron_masses": {"300 K": [3.8, 3.8, 3.8, 3.5], "600 K": [3.4, 3.4, 3.4, 3.1], "900 K": [3.0, 3.0, 3.0, 2.8]}, "highest_power_factor_over_relaxation_time_1e10_W_per_m_K2_s": {"300 K": 8.8, "600 K": 11, "900 K": 12}, "doping_at_that_power_factor_per_cm3": {"300 K": 3e+20, "600 K": 6e+20, "900 K": 9e+20}, "seebeck_coefficient_at_that_power_factor_microvolt_per_K": {"300 K": -175, "600 K": -193, "900 K": -194}, "gap_of_these_bands_eV": 5.54}, "structure": {"cell": {"a": 6.771, "c": 6.382}, "sites": [["Sb", "3a", 0.0338, 0.2754, 0], ["B", "3a", 0.0331, 0.3039, 0.4401], ["B", "3a", 0.5434, 0.3077, 0.993], ["O", "3a", 0.0711, 0.9003, 0.6349], ["O", "3a", 0.3132, 0.1435, 0.9247], ["O", "3a", 0.4546, 0.0521, 0.6129], ["O", "3a", 0.5547, 0.2884, 0.2202], ["F", "3a", 0.2252, 0.4737, 0.5441]], "relaxed_in": "r²SCAN", "starting_structure": "a guess, made by putting other elements into another crystal's structure, and relaxing or resizing it with learned potentials"}, "ground_state": {"method": "r²SCAN", "program": "dft", "energy_above_hull_meV_per_atom": 8, "magnetic_order": "none"}, "notes_on_the_results": {"notes": ["The bands are r²SCAN's, corrected by a fit to HSE06's own levels at 36 k-points. Near the edges the fit misses a point that is left out of it by about 2 meV, on average.", "The bands have a gap of 5.54 eV, against a gap of 4.68 eV in r²SCAN with spin–orbit coupling.", "Within 0.3 eV of their bottom, the conduction bands have minima at a point near k = (0.42, −0.33, 0.32) (6 valleys, in one spin–orbit branch) and at a point near k = (0.22, 0.18, 0.47) (6 valleys, in one spin–orbit branch, 0.25 eV higher). Here k is in the reciprocal axes of the conventional cell. Valleys with a barrier of under 15 meV between them count as one. Where the coupling parts the spins, a valley that is named for a point may lie beside it."]}, "run_times": {"this_property": ["r²SCAN+SOC single point with band energies, 5 runs (24 atoms, 4×4×4 k-mesh): from 18 s (bands at 6 k-points) to 75 s (bands at 67 k-points) on 16 vCPUs, summing to 3.2 min.", "Gaussian-process model of a hybrid's correction to the bands, 3 runs: 2 s each on 4 vCPUs (AMD EPYC), summing to 6 s.", "HSE06+SOC single point with band energies, 3 runs (24 atoms, 18 k-points, light settings): from 4.5 min (bands at 9 k-points) to 5.2 min (bands at 12 k-points) on 16 vCPUs, summing to 14 min.", "BoltzTraP2, band interpolation and Boltzmann transport (24 atoms, 18 bands, 138 irreducible k-points): 8 s on 4 vCPUs (AMD EPYC).", "BoltzTraP2, band interpolation and search for valleys (24 atoms, 18 bands, 138 irreducible k-points): 3 s on 4 vCPUs (AMD EPYC).", "Together these used 4.7 vCPU-hours."]}}